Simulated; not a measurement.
{"formula": "Ba2La3Cu2CmO10", "space_group": "Amm2", "property": "refractive index and optical absorption", "method": {"name": "r²SCAN by independent particles, moved to HSE06's gap, without excitons, local fields, phonons or spin–orbit coupling", "program": "dft", "known_error": "We have no test on magnets, and in our tests on 54 other crystals with direct gaps over 1.2 eV, it missed the refractive index measured below the gap by 3% on average."}, "notes": ["The onsets share the error of HSE06's gap. We have no test on such magnets, and in our tests on four magnetic dioxides of actinides HSE06 missed the measured gap by 0.3 eV on average.", "Coordinates of k are in the reciprocal axes of the conventional cell.", "The remaining notes are on the crystal's structure and ground state.", "Nearly all the compounds of Cm from which the hull is built are copies of like elements' compounds, so a missing competing phase is likelier than usual.", "r²SCAN binds monovalent Cu in oxides too weakly against divalent Cu and the metal, by about 0.1 eV for each Cu atom in our test against measurement. So it makes Cu₂O unstable against CuO and Cu, though the real one is stable.", "r²SCAN can choose the wrong magnetic order, or give one to a crystal that really has none."], "caution": "The crystal's structure or ground state is in some doubt; see the notes after the results.", "values": {"refractive_index_at_long_wavelengths": 2.08, "electronic_permittivity": 4.32, "refractive_index_at_589_nm": 2.13, "refractive_index_at_589_nm_by_polarisation": {"along a": 2.15, "along b": 2.1, "along c": 2.13}, "birefringence_at_long_wavelengths": 0.028, "birefringence_at_589_nm": 0.042, "abbe_number": 30, "onset_of_direct_absorption_at_1_per_μm_eV": 4.0, "onset_above_band_gap_eV": 0.57, "onset_of_direct_absorption_at_10_per_μm_eV": 4.22, "direct_absorption_at_589_nm_per_μm": 0, "efficiency_of_an_ideal_solar_cell_0.5_μm_thick_by_direct_absorption_percent": 0.0}, "structure": {"cell": {"a": 5.849, "b": 9.643, "c": 9.588}, "sites": [["Ba", "4d", 0, 0.2478, 0], ["La", "2b", 0.5, 0, 0.4203], ["La", "4e", 0.5, 0.1743, 0.7479], ["Cu", "2a", 0, 0, 0.2448], ["Cu", "2a", 0, 0, 0.7509], ["Cm", "2b", 0.5, 0, 0.0729], ["O", "4c", 0.2374, 0, 0.61], ["O", "4c", 0.2388, 0, 0.892], ["O", "4e", 0.5, 0.2476, 0.9964], ["O", "8f", 0.2395, 0.1377, 0.2433]], "relaxed_in": "r²SCAN", "starting_structure": "a guess, made by putting other elements into another crystal's structure, with its cell estimated from like compounds, by learned potentials and a fit to DFT's volumes"}, "ground_state": {"method": "r²SCAN", "program": "dft", "energy_above_hull_meV_per_atom": 2, "magnetic_order": "ferrimagnetic", "kind_of_order_is_decided_in_this_method": false}, "notes_on_the_results": {"notes": ["Every transition is moved up by 1.91 eV, which makes the least direct gap 3.92 eV, as in HSE06. The band gap in HSE06 is 3.44 eV, and without a phonon or the flip of a spin nothing is absorbed between the two.", "The transition across r²SCAN's least direct gap, at a point near k = (0.27, 1, 0), is weak: its Kane energy 2|p|²/m is 0.01 eV, as a mean over polarisations (0.00 along a, 0.03 along b and 0.00 along c). The first transition at that point whose mean Kane energy is 1 eV or more lies 2.83 eV higher.", "Some polarisation reaches 1 per μm at 3.95 eV, and at 4.03 eV all of them do, a spread of 0.08 eV. By axis, it is first reached at 3.99 eV along a, 3.95 eV along b and 4.03 eV along c. In between, the strongest absorption falls back to 0.94 per μm, at 3.98 eV.", "Up to 11 eV, the mean ε₂, smoothed by 0.1 eV, has peaks of 2.3 at 4.3 eV, 4.3 at 7.0 eV and 5.6 at 10.1 eV.", "In a magnet one shift for all transitions is crude, and those within an ion's own shell, which colour many such crystals, are missing. If p, d or f levels of Cm form a band edge, spin–orbit coupling mixes them, which can brighten a weak or forbidden transition, though not one that parity forbids, and can shrink the spread between polarisations. r²SCAN misplaces the f levels of La and Cm, so the transitions from or to them are unreliable.", "The remaining notes are on the crystal's structure and ground state.", "The magnetic order is undecided, since the lowest states are too close to rank with confidence.", "Without a U, the gap in r²SCAN of a compound with moments on an open d shell can be several times too narrow."]}, "run_times": {"this_property": ["HSE06 single point with band energies (18 atoms, 36 k-points, bands at 6 k-points, spin-polarised): 6.8 min on 16 vCPUs (Intel Xeon).", "r²SCAN single point with independent-particle optics, 2 runs (18 atoms, 144 k-points, spin-polarised): 2.9 min (1 k-point for the optics, 85 empty bands) and 17 min (115 empty bands, k·p interpolation between the k-points) on 16 vCPUs (Intel Xeon).", "Together these used 7.1 vCPU-hours."]}}